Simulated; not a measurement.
{"formula": "K3SnIrCl8", "space_group": "Pmn2_1", "property": "Mössbauer parameters", "of": {"nucleus": "119Sn"}, "method": {"name": "r²SCAN+rVV10", "program": "dft", "known_error": "In our tests its isomer shifts missed 27 measured ones by 0.12 mm/s on average, and its splittings were typically a quarter off, and too large for tin(II)."}, "notes": ["The parameters are for atoms at rest. Velocities are for the γ ray of 23.87 keV. The splitting has the sign of eQVzz, for the excited level's tabulated quadrupole moment Q of −132 mb (Stone, IAEA, INDC(NDS)-0833, 2021).", "The isomer shift is against CaSnO₃ or SnO₂, from the density at the nucleus by a straight line that is fitted to the measured shifts of 27 sites. How well it ranks similar crystals hasn't been tested.", "Spin–orbit coupling is left out, which can move the gradients at and beside Sn and Ir. In our tests it moved some heavy elements' by next to nothing, and Bi's in Bi₂Se₃ by over half.", "The remaining notes are on the crystal's structure and ground state.", "In our tests on compounds of Rh, Ir, Pd, Pt or Au with oxygen or a halogen, the gap in r²SCAN+rVV10 was typically 30 to 50% narrower than HSE06's, which may itself be too wide.", "With spin–orbit coupling a gap in r²SCAN+rVV10 is usually too narrow, so it needn't be nearer the real one than the gap without."], "structure": {"cell": {"a": 9.325, "b": 9.516, "c": 7.742}, "sites": [["K", "2a", 0, 0.1374, 0], ["K", "4b", 0.2401, 0.6247, 0.0766], ["Sn", "2a", 0, 0.9096, 0.4858], ["Ir", "2a", 0, 0.6919, 0.6665], ["Cl", "2a", 0, 0.1528, 0.5735], ["Cl", "2a", 0, 0.4709, 0.8307], ["Cl", "2a", 0, 0.5635, 0.4018], ["Cl", "2a", 0, 0.8158, 0.9288], ["Cl", "4b", 0.1946, 0.9352, 0.2868], ["Cl", "4b", 0.2539, 0.6889, 0.672]], "relaxed_in": "r²SCAN+rVV10", "starting_structure": "a calculated one from the Materials Project"}, "values": {"sites": {"Sn": {"isomer_shift_mm_per_s": 1.94, "quadrupole_splitting_mm_per_s": 2.26, "Vzz_1e21_V_per_m2": -27.2, "asymmetry": 0.13, "Vzz_axis": "towards a neighbouring Ir"}}}, "ground_state": {"method": "r²SCAN+rVV10", "program": "dft", "energy_above_hull_meV_per_atom": 45, "magnetic_order": "none"}, "notes_on_the_results": {"notes": ["By Löwdin's projections, Sn's valence shell holds 1.36 s and 1.77 p electrons, of which the p orbital along the axis of Vzz holds 0.76 electrons, and the two across it 0.51 each on average. These counts move charge from anions to cations, so they compare only between sites with like neighbours, and to about 0.03 electron. In our tests such counts followed large changes of a gradient, but not always those of about 10%. In a few test crystals an s electron was worth about +3.6 mm/s of shift, and a p electron −0.4."]}, "run_times": {"this_property": ["r²SCAN+rVV10 single point with electric field gradients (26 atoms, 54 k-points): 23 s on 16 vCPUs (AMD EPYC).", "r²SCAN+rVV10 single point (26 atoms, 54 k-points): 32 s on 16 vCPUs (AMD EPYC).", "Together these used 15 vCPU-minutes."]}}